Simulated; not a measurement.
{"formula": "Fe2ZrIn", "space_group": "Pmma", "property": "altermagnetism and spin splitting", "method": {"name": "r²SCAN", "program": "dft", "known_error": "Its classing of a given order agreed with a second analysis for all 137 antiferromagnets in our tests, so it is as sure as the calculated order and structure."}, "notes": ["In the calculated order, spins are parallel out to 6.11 Å, and opposed in all of the Fe2–Fe2 pairs at 6.15 Å and in none of the Fe1–Fe1 pairs at 6.33 Å. An element's sites are numbered as they come in the structure. The real crystal's pattern can be another.", "The remaining notes are on the crystal's structure and ground state.", "r²SCAN puts the magnetic metals Cr, Fe and Co too low in energy beside many of their compounds, so one that has been made can seem unstable, most of all where that element is among its competing phases.", "r²SCAN can give a metal moments that are too large, or that the real one lacks, and can choose the wrong order."], "values": {"is_altermagnet": false, "largest_spin_moment_within_a_sphere_μB": 2.55, "best_other_order_less_best_altermagnet_meV_per_magnetic_atom": -283}, "structure": {"cell": {"a": 4.937, "b": 3.962, "c": 6.968}, "sites": [["Fe", "2a", 0, 0, 0], ["Fe", "2f", 0.25, 0.5, 0.0956], ["Zr", "2f", 0.25, 0.5, 0.72], ["In", "2e", 0.25, 0, 0.363]], "relaxed_in": "r²SCAN", "starting_structure": "a calculated one from the Alexandria database"}, "ground_state": {"method": "r²SCAN", "program": "dft", "energy_above_hull_meV_per_atom": 75, "magnetic_order": "antiferromagnetic"}, "notes_on_the_results": {"notes": ["It isn't an altermagnet, since a translation takes one spin's atoms to the other's, which makes the two spins' bands the same at every k-point. Of the orders that were searched, the best altermagnet lies 283 meV per Fe higher. That compares the best order of each sort on the structure and k-points of the search's rougher runs, and so leaves out what each gains by relaxing."]}}